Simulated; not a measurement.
{"formula": "YNi3Ga2", "space_group": "P6/mmm", "property": "plasma frequency and Fermi velocity", "method": {"name": "r²SCAN", "program": "The DFT code and BoltzTraP2 26.3.1", "known_error": "In our tests on 28 metals, its plasma frequencies missed the measured ones by 13% in the median and were mostly too high, most of all in the magnets Fe and FeSn, at 1.7 and 2.6 times the measured."}, "notes": ["BoltzTraP2 interpolated the bands from 189 irreducible k-points. The sums over the Fermi surface are at 300 K, without spin–orbit coupling. The plasma frequency is Drude's, unscreened. All electrons are taken to have one mean free path λ, which isn't calculated. Correlations that make electrons heavier are left out.", "The remaining notes are on the crystal's structure and ground state.", "A crystal with this formula and space group has been made, but this one began from another, predicted structure, and needn't have the same arrangement of atoms."], "structure": {"cell": {"a": 5.182, "c": 3.773}, "sites": [["Y", "1a", 0, 0, 0], ["Ni", "3g", 0.5, 0, 0.5], ["Ga", "2c", "1/3", "2/3", 0]], "relaxed_in": "r²SCAN", "starting_structure": "a calculated one from the Alexandria database"}, "values": {"plasma_frequency_eV": 5.28, "rms_fermi_velocity_1e5_m_per_s": 5.65, "resistivity_times_mean_free_path_1e-16_ohm_m2": 10.8, "lowest_plasma_frequency_eV": 3.62, "highest_plasma_frequency_eV": 7.57, "resistivity_times_mean_free_path_along_best_axis_1e-16_ohm_m2": 6.0, "resistivity_times_mean_free_path_along_worst_axis_1e-16_ohm_m2": 17.9}, "ground_state": {"method": "r²SCAN", "program": "dft", "energy_above_hull_meV_per_atom": 9, "magnetic_order": "none"}, "notes_on_the_results": {"notes": ["The plasma frequency is 3.62 eV in the ab plane and 7.57 along c, with a root mean square of 5.28. On their own k-mesh, these sums have 0.49 states per eV and atom at the Fermi level.", "The resistivity times λ is 17.9 × 10⁻¹⁶ Ω m² in the ab plane and 6.00 along c, with a harmonic mean of 10.8.", "The remaining notes are on the crystal's structure and ground state.", "The crystal lies 9 meV per atom above another structure of this formula, one built by analogy with a form of TbNi₃Ga₂, in space group P-62m."]}, "run_times": {"this_property": ["r²SCAN single point with band energies, 3 runs (6 atoms, 704 k-points): from 13 s (bands at 84 k-points) to 20 s (bands at 320 k-points) on 4 vCPUs (Intel Xeon), summing to 48 s.", "BoltzTraP2, band interpolation and Boltzmann transport, 2 runs (6 atoms, 6 bands): 5 s (84 irreducible k-points) and 6 s (189 irreducible k-points) on 4 vCPUs (Intel Xeon).", "Together these used 3.9 vCPU-minutes."]}}